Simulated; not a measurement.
{"material": "amorphous Al₂Ba₂O₅ on monolayer MoS₂", "family": "amorphous insulators on monolayer channels", "design": {"channel": "MoS2", "host": "Al", "guest": "Ba", "share": 0.5, "nitrogen": 0}, "what": "band alignment of amorphous Al₂Ba₂O₅ and monolayer MoS₂, as the mean of 12 stacks", "method": "A stack is periodic, with one perfect trigonal prismatic sheet of 12 formula units between the two faces of a film of the insulator. The film was melted and quenched alone by the learned potential PET-MAD, with every mass set to 25 u, and four hydrogens on each face, which extra anions balance (two H₂O in an oxide). Restraints kept it within 21 Å, the anions apart, and each hydrogen on an anion near its face. That potential, with D3's dispersion, laid the sheet on the film and set the stack's height. Then r²SCAN+rVV10 relaxed its atoms for up to about eight steps at Γ, and r²SCAN at one other k-point lined up the sheet and the film's middle by the potentials at their atoms. The insulator's edges are medians over 6 cells of the glass alone, which PET-MAD quenched and r²SCAN relaxed. They are from PBE0 with 1/ε∞ of exact exchange, in one snapshot of PET-MAD's zero-point and 300 K vibrations. The sheet is cut from the 2H crystal, as r²SCAN+rVV10 relaxes that. Its edges are the free sheet's in HSE06, each moved as spin–orbit coupling moves r²SCAN's. The code is our DFT code, but for the crystal, the spin–orbit shifts and the glass's ε∞, which are VASP's. VASP is version 6.6.1, in our patched build r9 for the channel, and our patched build r10 for the permittivity. Stacks and cells of the glass are tested by their structures, with limits of our own, and those that fail are left out of the means. A stack fails if its film flew apart in the melt, if its film is polarised, if it holds a molecule of N₂, or if it partly crystallised. A cell of the glass fails for either of the last two reasons, and also counts as partly crystallised if neighbouring cations' bond-order vectors q₆ overlap by over 0.5 on average. One with a bond between two anions is also run in r²SCAN on 2×2×2 k-points, and fails unless it has a gap of at least 0.5 eV there. Any that fail several tests are counted under only one. The method's own check against measurements was made without these tests. A film counts as polarised if its ions' formal charges, such as −2 for O, add up to a dipole of over 15 e Å, or if its potential varies by over 1 eV with depth. That potential is r²SCAN's at the atoms, less the bulk glass's, averaged over each of six layers 3 Å deep, and without the part that the two surfaces share in the median of this design's films. PET-MAD gives forces in two ways, as the gradient of its energy and by a quicker direct prediction, which needn't agree with it. The glass alone was quenched with the gradient. The stacks, and the glasses in the method's own check against measurements, were quenched with the direct forces. The optical permittivity is from r²SCAN in VASP.", "check_against_measurements": {"summary": "This method failed its check, against 20 barriers for holes by photoemission on MoS₂ and WS₂ of one or more layers. A change of insulator was 1.31 eV off (root mean square), where 0.5 was allowed and predicting no change gives 1.28. The values were 1.0 eV off, and the worst, one each of TiO₂ and ZnO, 2.5 eV. Three changes of channel on silica were 0.95 eV off, against 0.57. Six conduction edges by internal photoemission were from 0.4 eV too low to 1.4 eV too high. These figures are from before hydrogen was tethered to the anions in the melt. The channel's gap, which the barrier for electrons subtracts, is unchecked, as are the density, the permittivity and the bonds.", "properties": {}}, "caveats": ["A stack has a gap if r²SCAN gives it over 0.3 eV at its one k-point. The others are averaged in, and the mean is unsound if they are the majority.", "By our own rule, a cell is partly crystallised if its cations' strongest Bragg peak is over half a perfect crystal's. Glassy ones have 0.15 to 0.4 of it, and some lie between.", "The hybrid's gaps of these glasses can miss those of real films by about 2 eV either way. Silica's is 9.9 eV against a measured 8.9 (Afanas'ev and Stesmans, 2000).", "The quick quench leaves defects in some films, such as molecules of water, or silicon with under four anions."], "caution": "Some of these results are doubtful; see the notes after them.", "against_photoemission": "This very pair wasn't compared. In the check's Al₂O₃ on monolayer MoS₂, the insulator's conduction edge over the channel's valence edge is 0.31 eV above one group's measured value, and the barrier for holes is 0.61 eV below one group's measured value. In the check's Al₂O₃ on multilayer MoS₂, the barrier for holes is within 0.1 eV of the median of 2 series of measurements (whose values span 0.0 eV). In the check's Al₀.₅₇Hf₀.₄₃O₁.₇₂ on multilayer MoS₂, the barrier for holes is 0.18 eV below one group's measured value. In the check's Al₀.₇₁Hf₀.₂₉O₁.₆₅ on multilayer MoS₂, the barrier for holes is 0.25 eV below one group's measured value. This design may miss by another amount.", "percent_of_stacks_with_a_gap": 41.667, "channel_gap_ev": 2.088, "values": {"electron_barrier_ev": null, "hole_barrier_ev": null, "insulator_gap_ev": 5.566, "density_g_cm3": 4.263, "optical_permittivity": 2.956}, "standard_errors_of_sampling": {"electron_barrier_ev": 0.169, "hole_barrier_ev": 0.118, "insulator_gap_ev": 0.15, "density_g_cm3": 0.047, "optical_permittivity": 0.026}, "standard_deviation_between_stacks_ev": 0.329, "with_the_glass_edges_from": {"r2scan": {"electron_barrier_ev": null, "hole_barrier_ev": null}, "hse06": {"electron_barrier_ev": null, "hole_barrier_ev": null}, "dielectric_dependent_pbe0_at_rest": {"electron_barrier_ev": null, "hole_barrier_ev": null}}, "tests_of_the_structures": {"stacks": {"calculated": 16, "passed": 12, "polarised": 4}, "cells_of_the_glass": {"calculated": 6, "passed": 6}}, "estimate_for_four_sheets": {"how": "No such stack was calculated. Four free sheets' edges are placed by the potentials at their outermost sheet's atoms, in the monolayer's line-up. They are from a 6×6 k-mesh, which can widen the gap by about 0.1 eV.", "electron_barrier_ev": null, "hole_barrier_ev": null, "channel_gap_ev": 1.541}, "definitions": "The barrier for holes is the channel's valence edge less the insulator's, and that for electrons is the insulator's conduction edge less the channel's. By our own rule, the glass's valence edge passes over one filled level for every 20 anions, which in oxides usually puts it 0.2 to 0.7 eV under the highest, and with nitrogen can put it further. Its conduction edge passes over up to as many empty levels that are spread over fewer than ten atoms.", "notes_on_the_results": {"caveats": ["The barriers rest on the dipoles of the film's faces, which the potential and the assumed amount of hydrogen set, and the standard errors leave that out. The potential feels no long-range field, and nothing keeps a film unpolarised. So a stack's barriers are for the film's middle, between faces whose own can differ by up to 1 eV in the stacks that count. An insulator that is grown on a sheet may meet it quite differently, and its screening of the sheet's gap isn't included."], "why_null": "Most of this design's stacks have no gap, so charge can cross their interfaces and pin the line-up. The mean barriers are left null, as are those of each stack with no gap."}, "run_times": ["r²SCAN and HSE06 on the channel in our DFT code, 2 runs (3 to 12 atoms): 8 to 30 s each on 16 vCPUs (AMD EPYC, Intel Xeon).", "melt and quench of the film with PET-MAD, 16 runs (129 atoms): 1,445 to 2,740 s each on 4 vCPUs (AMD EPYC, Intel Xeon).", "relaxation of the sheet on the film with PET-MAD and D3, 16 runs (165 atoms): 342 to 574 s each on 4 vCPUs (AMD EPYC).", "r²SCAN+rVV10 relaxation of the stack in our DFT code, 16 runs (165 atoms): 87 to 425 s each on 16 vCPUs (AMD EPYC, Intel Xeon).", "melt, quench and vibrations of the glass with PET-MAD, on its energy's gradient, 6 runs (108 atoms): 2,000 to 3,455 s each on 4 vCPUs (AMD EPYC, Intel Xeon).", "r²SCAN relaxation of the glass in our DFT code, 6 runs (108 atoms): 243 to 555 s each on 16 vCPUs (AMD EPYC, Intel Xeon).", "levels of the glass in our DFT code, once with HSE06 and twice with dielectric-dependent PBE0, 6 runs (108 atoms): 201 to 757 s each on 16 vCPUs (AMD EPYC, Intel Xeon)."]}